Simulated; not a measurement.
{"property": "binding energies and charge levels of a defect pair", "host": "bixbyite Sc₂O₃", "formula": "Sc2O3", "space_group": "Ia-3", "defect": "F on a site of O next to Si on a site of Sc", "symbol": "F_O–Si_Sc", "method": "The defects' values and the gaps are calculated by DFT, and not measured. The main ones are the hybrid HSE06's, with PBE0's and r²SCAN's beside them where those were obtained. The program is the DFT code, a plane-wave PAW code, at 420 eV, with one mean-value k-point in each supercell. In every functional the cell is held at r²SCAN's lattice, and the host's sites and the distances between them are r²SCAN's. At each charge r²SCAN relaxed many starts in the small cell (sites, bonds made or broken, spins and random moves), and the best of those in the main cell. HSE06 then relaxed the best few at the charges that might be stable, with further starts where a carrier might settle on one atom. PBE0, whose gap is wider, relaxed HSE06's lowest states again. Charged cells have Kumagai and Oba's correction (Phys. Rev. B 89, 195205), by our own code, with the static permittivity. Band edges are the perfect crystal's in the same functional, a hybrid's from a coarse mesh plus r²SCAN's change to a fine one, and they aren't shifted to the measured gap. As a check of the size, r²SCAN's lowest structures were relaxed again in the large cell. There is no spin–orbit coupling, dispersion term or vibrational energy. Each run's spin is collinear and fixed. Open shells with no net spin were tried only on dangling bonds in a covalent crystal, or where some moments had turned over by themselves. Holes on separate anions were mostly tried only with parallel spins, so their net spin is undecided.", "known_error": "Against 60 measured levels of pairs, most of them in Si and none a deep one in an oxide, this method's HSE06 missed by 0.09 eV on average and by at most 0.42, so close levels or spins may be in the wrong order, and 14 of the 60 came out metastable or at or beyond a band's edge. Against 18 measured binding energies HSE06 missed by 0.21 eV on average and by at most 0.74, nearly always binding too strongly. Other functionals' values weren't checked against measurements. Levels in wide-gap oxides and nitrides are probably less sure, since they move with the share of exact exchange. The large cell moved about 95% of r²SCAN's levels and bindings by 0.09 eV or less, though it tends to move a layered host's further. Searching 61 defects again, with three times the random moves, found a lower state in HSE06 for 5 of them, by 0.2 to 0.5 eV, and at 7 of 183 stable charges.", "definitions": "The two parts are nearest neighbours of their kinds of site, and an interstitial lies beside its partner or on an atom beside it. A binding energy is the separate parts' energy less the pair's, so it's positive where they attract. At a fixed charge the parts share it in the cheapest way that their counted states allow, which may leave a hole (h⁺) or an electron (e⁻) to the crystal. At a given Fermi level each has its own stable charge, and electrons come and go at that level. A neutral defect is the lowest of its neutral state and its charged ones with their carriers given to the crystal, at the band's edge or self-trapped. Each charge has the lowest sites, shape and spin that were found for it, so a level may join states on unlike sites. Levels are thermodynamic. Stable charges, structures and unlabelled values are HSE06's. A level at or just beyond an edge is of a localised state, and may lie inside the real gap, above all where HSE06's is too narrow. Another functional's values are for the same charges, from its own valence band, and may lie outside its own gap. They're left out where no such state was obtained in it, or its lowest isn't counted. A state isn't counted if a carrier has over 30% of its weight spread on the far half of the atoms, so shallow, hydrogen-like levels are missing, and such a donor or acceptor shows as charged across the gap. Nor is one in which the host breaks down at an extreme charge, by joining its anions with more holes than the parts bring or by further atoms leaving their sites, though most that have a milder charge's shape do count, as do most pairs with v_O at +2. Such states weren't searched in full. A state's energy is its cell's less the perfect cell's, with its electrons exchanged at the valence band's top and no reservoir for its atoms. Its nearest atoms are in Å from its middle. An atom's moment is the spin in its share of the cell, which can be a neighbour's dangling bond's. A small v is a vacancy.", "band_gap_eV": {"HSE06": 5.7, "PBE0": 6.45, "r2SCAN": 4.44}, "binding_energies": {"at_fixed_charge": [{"reaction": "F_O(+1) + Si_Sc(+1) → F_O–Si_Sc(+2)", "binding_eV": {"HSE06": 0.2, "PBE0": 0.2, "r2SCAN": 0.18, "r2SCAN_in_the_large_cell": 0.17}}, {"reaction": "F_O(+1) + Si_Sc(-1) → F_O–Si_Sc(0)", "binding_eV": {"HSE06": 0.97, "PBE0": 0.98, "r2SCAN": 0.94, "r2SCAN_in_the_large_cell": 0.95}}, {"reaction": "F_O(-1) + Si_Sc(-1) → F_O–Si_Sc(-2)", "binding_eV": {"HSE06": 1.06, "PBE0": 1.07, "r2SCAN": 1.0, "r2SCAN_in_the_large_cell": 1.0}}], "by_fermi_level_in_HSE06": [{"fermi_level": "the host's own trapped hole's", "reaction": "F_O(+1) + Si_Sc(+1) → F_O–Si_Sc(+2)", "binding_eV": {"HSE06": 0.2}}, {"fermi_level": "mid-gap", "reaction": "F_O(+1) + Si_Sc(+1) → F_O–Si_Sc(+2)", "binding_eV": {"HSE06": 0.2}}, {"fermi_level": "the conduction band's bottom", "reaction": "F_O(-1) + Si_Sc(-1) → F_O–Si_Sc(-2)", "binding_eV": {"HSE06": 1.06}}], "between_neutral_defects_in_HSE06": {"binding_eV": {"HSE06": 1.45}, "with_their_carriers_in_the_crystal": []}, "further_apart_in_r2SCAN": {"charge": 2, "about": "Some pairings beyond nearest neighbours, on the nearest pair's kinds of site, each relaxed once at its spin, with no search. A negative energy means that it's bound more strongly.", "pairings": [{"sites_apart_Å": 3.68, "energy_above_the_nearest_pair_eV": {"r2SCAN": 0.51}}, {"sites_apart_Å": 3.9, "energy_above_the_nearest_pair_eV": {"r2SCAN": 0.63}}, {"sites_apart_Å": 4.16, "energy_above_the_nearest_pair_eV": {"r2SCAN": 0.56}}, {"sites_apart_Å": 4.17, "energy_above_the_nearest_pair_eV": {"r2SCAN": 0.53}}, {"sites_apart_Å": 4.18, "energy_above_the_nearest_pair_eV": {"r2SCAN": 0.5}}, {"sites_apart_Å": 4.2, "energy_above_the_nearest_pair_eV": {"r2SCAN": 0.56}}, {"sites_apart_Å": 4.65, "energy_above_the_nearest_pair_eV": {"r2SCAN": 0.57}}, {"sites_apart_Å": 4.8, "energy_above_the_nearest_pair_eV": {"r2SCAN": 0.38}}]}}, "stable_charges_in_HSE06": [2, 0, -2], "charge_transition_levels": [{"transition": "(+2/0)", "above_valence_band_eV": {"HSE06": 4.69, "PBE0": 5.08, "r2SCAN": 3.93, "r2SCAN_in_the_large_cell": 3.92}, "below_conduction_band_in_HSE06_eV": 1.0}, {"transition": "(0/-2)", "above_valence_band_eV": {"HSE06": 5.29, "PBE0": 5.67, "r2SCAN": 4.46, "r2SCAN_in_the_large_cell": 4.46}, "below_conduction_band_in_HSE06_eV": 0.41}], "levels_of_metastable_charges_between": [{"transition": "(+2/+1)", "above_valence_band_eV": {"HSE06": 4.93, "r2SCAN": 4.05}, "below_conduction_band_in_HSE06_eV": 0.77}, {"transition": "(+1/0)", "above_valence_band_eV": {"HSE06": 4.46, "r2SCAN": 3.81}, "below_conduction_band_in_HSE06_eV": 1.24}, {"transition": "(0/-1)", "above_valence_band_eV": {"HSE06": 5.28, "PBE0": 5.66, "r2SCAN": 4.46, "r2SCAN_in_the_large_cell": 4.47}, "below_conduction_band_in_HSE06_eV": 0.41}, {"transition": "(-1/-2)", "above_valence_band_eV": {"HSE06": 5.29, "PBE0": 5.69, "r2SCAN": 4.46, "r2SCAN_in_the_large_cell": 4.46}, "below_conduction_band_in_HSE06_eV": 0.41}], "parts_alone": {"F_O": {"stable_charges_in_HSE06": [1, 0, -1], "charge_transition_levels": [{"transition": "(+1/0)", "above_valence_band_eV": {"HSE06": 5.28, "PBE0": 5.67, "r2SCAN": 4.42, "r2SCAN_in_the_large_cell": 4.43}, "below_conduction_band_in_HSE06_eV": 0.42}, {"transition": "(0/-1)", "above_valence_band_eV": {"HSE06": 5.38, "PBE0": 5.77, "r2SCAN": 4.56, "r2SCAN_in_the_large_cell": 4.55}, "below_conduction_band_in_HSE06_eV": 0.32}]}, "Si_Sc": {"stable_charges_in_HSE06": [1, -1], "charge_transition_levels": [{"transition": "(+1/-1)", "above_valence_band_eV": {"HSE06": 5.08, "PBE0": 5.47, "r2SCAN": 4.31, "r2SCAN_in_the_large_cell": 4.31}, "below_conduction_band_in_HSE06_eV": 0.61}], "levels_of_metastable_charges_between": [{"transition": "(+1/0)", "above_valence_band_eV": {"HSE06": 5.36, "PBE0": 5.74, "r2SCAN": 4.43, "r2SCAN_in_the_large_cell": 4.43}, "below_conduction_band_in_HSE06_eV": 0.34}, {"transition": "(0/-1)", "above_valence_band_eV": {"HSE06": 4.81, "PBE0": 5.19, "r2SCAN": 4.19, "r2SCAN_in_the_large_cell": 4.18}, "below_conduction_band_in_HSE06_eV": 0.89}]}}, "states": [{"method": "HSE06", "charge": 2, "stable_for_fermi_levels_eV": [0.0, 4.69], "net_spin_μB": 0, "structure": "One F lies 0.37 Å from a 4-fold site of O, with 3 Sc at 2.11 to 2.16 Å, 4 O at 2.57 to 2.73 Å and 1 Si at 2.71 Å. One Si lies 0.30 Å from a 6-fold site of Sc, with 4 O at 1.66 to 1.68 Å. Those two atoms are 2.71 Å apart.", "energy_eV": {"HSE06": 1255.222}, "of_which_Kumagai_Oba_correction_eV": 0.271, "nearest_atoms": ["F -0.81 -0.83 0.70", "Si 0.81 0.83 -0.70", "O 1.88 1.69 -1.63", "O 0.00 -0.23 -1.72", "O -0.02 1.77 0.43", "O 1.83 -0.08 0.28", "Sc -1.64 -1.68 -1.05", "Sc 0.92 -1.34 1.86", "Sc -1.63 0.83 1.82", "O -2.54 -2.71 0.45", "O -0.75 2.39 -2.04", "O -0.29 -0.11 3.14", "O -0.19 -2.81 2.72", "O -2.97 -0.45 2.69"], "next_state_found": {"method": "HSE06", "higher_by_eV": {"HSE06": 0.23}, "net_spin_μB": 0, "structure": "One F lies on a 4-fold site of O, with 3 Sc at 2.11 to 2.22 Å, 1 Si at 2.61 Å and 4 O at 2.61 to 2.73 Å. One Si lies 0.30 Å from a 6-fold site of Sc, with 5 O at 1.69 to 1.81 Å. Those two atoms are 2.61 Å apart."}}, {"method": "HSE06", "charge": 1, "stable_for_fermi_levels_eV": null, "net_spin_μB": 1, "structure": "One F lies 0.34 Å from a 4-fold site of O, with 3 Sc at 2.11 to 2.23 Å, 4 O at 2.60 to 2.70 Å and 1 Si at 2.69 Å. One Si lies 0.34 Å from a 6-fold site of Sc, with 4 O at 1.66 to 1.68 Å. Those two atoms are 2.69 Å apart. Its largest moments, in μB, are 0.35 on Sc and 0.24 on Sc.", "energy_eV": {"HSE06": 1260.149}, "of_which_Kumagai_Oba_correction_eV": 0.05}, {"method": "HSE06", "charge": 0, "stable_for_fermi_levels_eV": [4.69, 5.28], "net_spin_μB": 0, "structure": "One Si lies between the sites, with 3 O at 1.68 to 1.69 Å and 2 Sc at 2.74 to 2.75 Å. One F lies on a 4-fold site of O, with 3 Sc at 2.10 to 2.21 Å and 2 O at 2.64 to 2.66 Å. A 6-fold site of Sc is empty, 1.26 Å from the Si and 2.37 Å from the F. Those two atoms are 3.55 Å apart.", "energy_eV": {"HSE06": 1264.608}, "of_which_Kumagai_Oba_correction_eV": 0, "nearest_atoms": ["Si -0.97 -0.87 0.91", "F 1.35 0.86 -1.15", "O -1.40 -1.37 -0.63", "O 0.66 -1.29 1.02", "O -1.66 0.62 1.32", "Sc 2.14 -0.37 -2.66", "Sc 2.09 2.19 0.32", "Sc -0.08 2.15 -2.25", "O -1.66 1.31 -1.37", "O 0.98 1.35 1.77", "O 0.70 0.82 -3.71", "O 0.69 3.40 -0.71", "Sc -0.13 -2.77 2.70", "Sc -2.86 -2.80 0.35", "O 3.01 -1.38 -1.09", "Sc -2.75 -0.50 3.03"], "next_state_found": {"method": "HSE06", "higher_by_eV": {"HSE06": 0.1}, "net_spin_μB": 0, "structure": "One Si lies between the sites, with 3 O at 1.68 to 1.69 Å and 2 Sc at 2.76 Å. One F lies on a 4-fold site of O, with 3 Sc at 2.13 to 2.20 Å and 4 O at 2.61 to 2.73 Å. A 6-fold site of Sc is empty, 1.25 Å from the Si and 2.42 Å from the F. Those two atoms are 3.21 Å apart."}}, {"method": "HSE06", "charge": -1, "stable_for_fermi_levels_eV": null, "net_spin_μB": 1, "structure": "One F lies 0.77 Å from a 4-fold site of O, with 3 Sc at 2.03 to 2.23 Å and 4 O at 2.57 to 2.62 Å. One Si lies 0.95 Å from a 6-fold site of Sc, with 2 O at 1.69 to 1.71 Å. Those two atoms are 2.79 Å apart. Its largest moments, in μB, are 0.46 on Si.", "energy_eV": {"HSE06": 1269.89}, "of_which_Kumagai_Oba_correction_eV": 0.141}, {"method": "HSE06", "charge": -2, "stable_for_fermi_levels_eV": [5.29, 5.7], "net_spin_μB": 0, "structure": "One Si lies between the sites, with 2 O at 1.73 to 1.74 Å and 1 Sc at 2.71 Å. One F lies between the sites, with 3 Sc at 2.07 to 2.45 Å and 3 O at 2.44 to 2.63 Å. A 4-fold site of O is empty, 1.76 Å from the Si and 1.60 Å from the F. A 6-fold site of Sc is empty, 1.15 Å from the Si and 3.60 Å from the F. The two empty sites are 2.12 Å apart. Those two atoms are 3.14 Å apart.", "energy_eV": {"HSE06": 1275.18}, "of_which_Kumagai_Oba_correction_eV": 0.485, "nearest_atoms": ["Si -1.04 0.57 0.16", "F 1.05 -1.62 -0.68", "O -1.69 2.08 -0.35", "O -1.71 0.09 1.70", "Sc 2.03 -0.92 1.01", "Sc -0.62 -1.20 -1.85", "Sc 1.65 1.29 -1.54", "O -1.60 2.82 2.34", "O 3.23 -2.40 0.09", "Sc 2.28 -3.58 -1.49", "O 1.01 0.06 2.50", "O 1.15 2.69 -0.25", "O 0.85 -2.90 -2.78", "O -1.42 -2.48 -0.41", "O 0.86 -0.09 -2.99", "O 3.08 0.28 -0.43", "O 0.94 -2.49 1.88", "Sc -3.27 1.09 -1.48", "Sc -2.86 -1.53 0.75"], "next_state_found": {"method": "HSE06", "higher_by_eV": {"HSE06": 0.47}, "net_spin_μB": 0, "structure": "One F lies 0.45 Å from a 4-fold site of O, with 3 Sc at 2.16 to 2.18 Å and 2 O at 2.53 to 2.58 Å. One Si lies 0.91 Å from a 6-fold site of Sc, with 2 O at 1.76 to 1.77 Å. Those two atoms are 2.94 Å apart."}}, {"method": "HSE06", "charge": -3, "stable_for_fermi_levels_eV": null, "net_spin_μB": 1, "structure": "One Si lies between the sites, with 2 O at 1.73 to 1.75 Å and 1 Sc at 2.70 Å. One F lies between the sites, with 3 Sc at 2.07 to 2.64 Å and 3 O at 2.47 to 2.67 Å. A 4-fold site of O is empty, 1.79 Å from the Si and 1.44 Å from the F. A 6-fold site of Sc is empty, 1.15 Å from the Si and 3.45 Å from the F. The two empty sites are 2.12 Å apart. Those two atoms are 3.05 Å apart. Its largest moments, in μB, are 0.29 on Sc.", "energy_eV": {"HSE06": 1281.074}, "of_which_Kumagai_Oba_correction_eV": 0.973}, {"method": "HSE06", "charge": -4, "stable_for_fermi_levels_eV": null, "net_spin_μB": 0, "structure": "One Si lies between the sites, with 2 O at 1.73 to 1.76 Å and 1 Sc at 2.71 Å. One F lies between the sites, with 3 Sc at 2.06 to 2.63 Å and 4 O at 2.51 to 2.66 Å. A 4-fold site of O is empty, 1.82 Å from the Si and 1.25 Å from the F. A 6-fold site of Sc is empty, 1.16 Å from the Si and 3.29 Å from the F. The two empty sites are 2.12 Å apart. Those two atoms are 2.94 Å apart.", "energy_eV": {"HSE06": 1287.02}, "of_which_Kumagai_Oba_correction_eV": 1.608}, {"method": "HSE06", "charge": -5, "stable_for_fermi_levels_eV": null, "net_spin_μB": 1, "structure": "One F lies between the sites, with 3 Sc at 2.06 to 2.22 Å and 4 O at 2.49 to 2.61 Å. One Si lies between the sites, with 2 O at 1.74 to 1.86 Å and 2 Sc at 2.64 to 2.76 Å. A 6-fold site of Sc is empty, 3.15 Å from the F and 1.03 Å from the Si. A 4-fold site of O is empty, 1.05 Å from the F and 1.88 Å from the Si. The two empty sites are 2.12 Å apart. Those two atoms are 2.91 Å apart. Of the host's other atoms, these have drawn apart: Sc–O from 2.12 to 2.88 Å. Its largest moments, in μB, are 0.20 on Sc and 0.15 on Sc.", "energy_eV": {"HSE06": 1293.355}, "of_which_Kumagai_Oba_correction_eV": 2.476}, {"method": "HSE06", "charge": -6, "stable_for_fermi_levels_eV": null, "net_spin_μB": 0, "structure": "One F lies between the sites, with 3 Sc at 2.06 to 2.24 Å and 4 O at 2.49 to 2.62 Å. One Si lies between the sites, with 2 O at 1.74 to 1.88 Å and 2 Sc at 2.61 to 2.73 Å. A 6-fold site of Sc is empty, 3.15 Å from the F and 1.05 Å from the Si. A 4-fold site of O is empty, 1.06 Å from the F and 1.89 Å from the Si. The two empty sites are 2.12 Å apart. Those two atoms are 2.92 Å apart. Of the host's other atoms, these have drawn together: Sc–Sc from 3.75 to 3.08 Å. Of the host's other atoms, these have drawn apart: Sc–O from 2.12 to 2.91 Å.", "energy_eV": {"HSE06": 1299.771}, "of_which_Kumagai_Oba_correction_eV": 3.59}], "search": {"charges_tried": [-6, -5, -4, -3, -2, -1, 0, 1, 2], "r2SCAN_relaxations_in_the_small_cell": 544, "r2SCAN_relaxations_in_the_main_cell": 64, "HSE06_relaxations": 33}, "host_crystal": {"lattice": "relaxed in r²SCAN", "primitive_cell_Å": ["4.9176 4.9176 4.9176", "4.9176 -4.9176 -4.9176", "-4.9176 4.9176 -4.9176"], "atoms_Å": ["Sc 0.0000 0.0000 0.0000", "Sc 0.0000 4.9176 0.0000", "Sc 0.0000 0.0000 -4.9176", "Sc 4.9176 0.0000 0.0000", "Sc -2.1054 4.9176 -2.4588", "Sc 7.0231 0.0000 -2.4588", "Sc 2.1054 0.0000 -2.4588", "Sc 2.8122 4.9176 -2.4588", "Sc 2.4588 2.8122 0.0000", "Sc 2.4588 2.1054 -4.9176", "Sc 7.3764 2.1054 0.0000", "Sc -2.4588 2.8122 -4.9176", "Sc 0.0000 2.4588 -7.0231", "Sc 4.9176 2.4588 2.1054", "Sc 4.9176 2.4588 -2.8122", "Sc 0.0000 2.4588 -2.1054", "O 0.9392 1.3915 -3.6275", "O 3.9784 3.5261 -1.2901", "O -0.9392 3.5261 -3.6275", "O 5.8568 1.3915 -1.2901", "O 0.9392 8.4438 -1.2901", "O 3.9784 -3.5261 -3.6275", "O -0.9392 6.3091 -1.2901", "O 5.8568 -1.3915 -3.6275", "O 1.2901 5.8568 -3.5261", "O 3.6275 -0.9392 -1.3915", "O 1.2901 3.9784 -1.3915", "O 3.6275 0.9392 -3.5261", "O 3.6275 5.8568 3.5261", "O 1.2901 -0.9392 -8.4438", "O 3.6275 3.9784 1.3915", "O 1.2901 0.9392 -6.3091", "O 1.3915 6.2077 0.9392", "O 3.5261 -1.2901 -5.8568", "O 3.5261 6.2077 -0.9392", "O 1.3915 -1.2901 -3.9784", "O 3.5261 3.6275 -3.9784", "O 1.3915 1.2901 -0.9392", "O 1.3915 3.6275 -5.8568", "O 3.5261 1.2901 0.9392"], "static_permittivity_in_r2SCAN_xx_yy_zz": [15.6, 15.6, 15.6], "supercells": {"small": {"atoms": 80, "nearest_image_Å": 9.8}, "main": {"atoms": 160, "nearest_image_Å": 13.9, "matrix": [[1, 2, 1], [-2, -1, -1], [-1, 0, 1]], "k_point": [-0.02, -0.23, 0.5]}, "large": {"atoms": 320, "nearest_image_Å": 17}}}, "notes_on_the_results": {"notes_with_values_in_HSE06_unless_they_name_another_method": ["In HSE06 the host traps a hole by itself, 0.19 eV from the band's edge, so a further one that a defect holds no more than 0.05 eV deeper isn't counted."]}, "run_times": ["search of many r²SCAN relaxations, four at a time, in the small cell, 13 runs (80 atoms): 877 to 4,010 s each on 16 vCPUs (AMD EPYC, Intel Xeon).", "r²SCAN relaxation, in the main cell, 73 runs: 52 to 322 s each on 8 vCPUs (AMD EPYC, Intel Xeon).", "HSE06 band edges, in the primitive cell (40 atoms): 11 s on 32 vCPUs (AMD EPYC).", "r²SCAN band edges, in the primitive cell, 2 runs (40 atoms): 11 to 17 s each on 32 vCPUs (AMD EPYC).", "HSE06 relaxation, in the main cell, 34 runs: 6 to 18 s each on one H100.", "r²SCAN relaxation, in the large cell, 6 runs: 5 to 15 s each on one H100.", "PBE0 relaxation, in the main cell, 6 runs: 6 to 9 s each on one H100.", "PBE0 band edges, in the primitive cell (40 atoms): 13 s on 32 vCPUs (AMD EPYC)."]}